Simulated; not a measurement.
{"formula": "Sr2Rh5Ga4", "space_group": "Fmmm", "property": "orbital make-up of the electronic states", "method": {"name": "r²SCAN, with Löwdin's projections of the states", "program": "our DFT code", "known_error": "In our tests on 61 crystals, our DFT code and VASP agreed within 0.05 eV on a centre and 1 point on a share nine times in ten, but another choice of orbitals often changes a share by 10 to 60% of itself, and typically moves a centre by 0.1 eV, or by 0.3 for an early metal's d and 0.7 for a metal's p."}, "notes": ["Our DFT code projects the states on free atoms' orbitals, made orthogonal by Löwdin's method, and our own script averages over energy, so counts and shares are approximate.", "A shell's centre is the mean energy of the middle 80% of its filled states, over all its element's atoms, and its marks are the means around their 10% and 90% points. Its count includes its share of the bonds, so a formally empty shell has one too.", "Energies are from the Fermi level, and states are counted down to −12 eV, or −17 for Ga 4s and Ga 4p. A shell may have gaps between its marks, so its centre is a mean and needn't be a level. Weight in a distant band can pull a mark far out, and the centre too.", "Densities of states are of both spins, and are converged to about 5%, except beside narrow peaks and in dips. Those at the Fermi level are averaged over about 0.1 eV, so beside a steep edge they take in its tail.", "The rest of the states lies in shells that aren't named, such as most elements' outer s, or in no orbital, as between the atoms. Most metals' empty p shells aren't projected on, so their neighbours' counts and shares take in part of that weight.", "The empty d shell of Sr is projected on for the shares, and not for the counts.", "The d shell of Sr is wide enough to take in part of the neighbours' states, so its weight at the Fermi level can be too high."], "structure": {"cell": {"a": 5.868, "b": 10.019, "c": 14.186}, "sites": [["Sr", "8i", 0, 0, 0.3699], ["Rh", "4a", 0, 0, 0], ["Rh", "8e", 0.25, 0.25, 0], ["Rh", "8f", 0.25, 0.25, 0.25], ["Ga", "16m", 0, 0.1598, 0.1298]], "relaxed_in": "r²SCAN", "starting_structure": "a calculated one from the Alexandria database"}, "values": {"filled_shells": {"Rh 4d": {"electrons_per_atom": 8.5, "centre_eV": -2.06, "lower_mark_eV": -3.9, "upper_mark_eV": -0.7}, "Ga 4s": {"electrons_per_atom": 1.2, "centre_eV": -6.61, "lower_mark_eV": -8.1, "upper_mark_eV": -2.8}, "Ga 4p": {"electrons_per_atom": 2.1, "centre_eV": -2.8, "lower_mark_eV": -5.2, "upper_mark_eV": -0.6}}, "states_at_the_fermi_level_per_eV_per_atom": 0.47, "mean_states_per_eV_per_atom_in_ranges_from_the_fermi_level": {"−1.5 to 0 eV": 1.06, "−0.3 to 0 eV": 0.51, "0 to 0.3 eV": 0.38, "0 to 1.5 eV": 0.35}, "shares_at_the_fermi_level_percent": {"Rh 4d": 52, "Ga 4p": 29, "Sr 4d": 7, "Ga 4s": 3, "the rest": 8}, "states_at_the_fermi_level_per_eV_per_atom_of_its_element": {"Sr 4d": 0.19, "Rh 4d": 0.54, "Ga 4s": 0.042, "Ga 4p": 0.38}}, "ground_state": {"method": "r²SCAN", "program": "our DFT code", "energy_above_hull_meV_per_atom": 38, "magnetic_order": "none"}, "notes_on_the_results": {"notes": ["Within 1.5 eV of the Fermi level the density of states, per eV and atom and averaged over about 0.1 eV, is highest (1.67) at −1.45 eV. Within 1.5 eV of the Fermi level it is lowest (0.23) at +0.80 eV."]}, "run_times": {"this_property": ["Our DFT code, r²SCAN single point with density of states, 2 runs (11 atoms, 8×8×8 k-mesh, 14×14×14 k-mesh for the density of states): 55 to 62 s each on 16 vCPUs (AMD EPYC).", "Of these, the runs added for the analysis of the shells (methods run: r²SCAN) used 17 vCPU-minutes.", "Of these, the runs added for the analysis of the Fermi level (methods run: r²SCAN) used 15 vCPU-minutes.", "A calculation may also rest on runs that weren't added for it."]}}